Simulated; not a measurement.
{"material": "amorphous SiO₂/largely crystalline HfO₂ with an oxide layer of 50% Li and 50% P", "family": "dipole layers between amorphous silica and largely crystalline hafnia", "design": {"dopant": "Li", "codopant": "P", "share": 50}, "added_cations_1e14_per_cm2": {"Li": 3.63, "P": 3.63}, "method": "Learned potentials made this structure. NEP89 quenched the two films, and PET-MAD relaxed them, and then, with every mass set to 25 u, melted the middle of the stack at 5000 K, held it at 3200 K for 4.5 ps, cooled it to 1400 K in 9 ps and then to 100 K, and relaxed it. r²SCAN at 500 eV (PAW, Γ point, dipole correction) then relaxed it for up to 12 steps, towards 0.12 eV/Å. Atoms tagged 0 stayed where the potentials put them, and those tagged 2 moved as one body. The undoped stacks' and crystalline oxides' values were calculated beforehand in the DFT code, with the same PAW files. A threshold shift is the vacuum step of a blank, which is the same stack with a layer of HfO₂, less this stack's. In trials with P alone, no chain of bonds joined the silica to the hafnia in 3 of 16 cells. The shift of such a cell is that of two separate faces with the oxide between them, and not of a bonded gate stack.", "check_against_measurements": "This method missed its check: for six elements, differences between mean shifts were 0.32 V off, where 0.25 was allowed and predicting no change gives 0.44. That supports a large change's direction, and not its size. The other quantities are unchecked. No measured shift was compared for Li. No measured shift was compared for P.", "limits": "There is no silicon channel, gate metal or fixed charge, and the layer was put at the interface by hand. The potentials have no explicit long-range electrostatics. PET-MAD's energies favour large dipoles more than r²SCAN's do, so it probably exaggerates differences between layers. The slab's free faces can set its gap. The melt's height is fixed by an assumed volume for each oxide, which the added thickness mostly repeats.", "note": "This is one small glass. Its step scatters from glass to glass by 0.6 to 1.2 V, depending on the layer, so only the mean of many is a prediction. A state's shares are as the DFT code divides it among the atoms, and another division would give other shares.", "zero_of_the_shifts": "The blank only adds HfO₂ to HfO₂, which should shift nothing, yet its vacuum step lies 0.26 ± 0.05 V from that of the stack with no layer, for an unknown cause. So the zero of these shifts is unsure by about that much, and those from the blank were mostly more negative than the measured ones.", "threshold_shift_of_all_cells_V": {"mean": -0.717, "standard_error": 0.1, "cells": 127, "mean_from_the_stack_with_no_layer": -0.445}, "r2SCAN": {"vacuum_step_hafnia_less_silica_eV": 1.078, "slab_gap_eV": 2.904, "highest_filled_state_shares": {"O": 0.95, "Si": 0.0, "Hf": 0.05, "P": 0.0, "Li": 0.0}, "lowest_empty_state_shares": {"O": 0.69, "Si": 0.3, "Hf": 0.0, "P": 0.0, "Li": 0.0}, "threshold_shift_V": -2.429, "largest_force_left_eV_per_angstrom": 0.116, "dopants": {"Li": {"effective_coordination_number": 3.12, "oxygen_bond_angstrom": 1.985, "share_of_its_oxygens_on_Si": 0.12, "share_of_its_oxygens_on_Hf": 0.38}, "P": {"effective_coordination_number": 3.91, "oxygen_bond_angstrom": 1.542, "share_of_its_oxygens_on_Si": 0.07, "share_of_its_oxygens_on_Hf": 0.6}}, "Si_O_Si_bridges": 46, "oxygens_on_one_Si": 3, "O_O_bonds": 0}, "structure_from_the_learned_potentials": {"cell_angstrom": [10.5, 10.5, 29.0], "elements": "O O O O Si O O Si O Si O Si O O O O O Si Si O O Si Si Si O Si O O O Si O O O Si Si O O O Si O Si O O Si O Si O O Si O O O O O Si O O O O O O Si O Si Si O O O Si O O Si O O Hf O O O O O Hf O Hf Hf O O O Hf Hf O Hf Hf O O Hf Hf O O O O O O O O O Hf O O Hf Hf O O O O O O O Hf O O O Hf Hf Hf O Hf Hf O O O Hf O O O Hf O O O Hf O Hf O Hf O O P O Li O P O Li P O O O Li O Li O P O O O", "tags": "11101010110011101010101001111111010100000111000000000001100111001111000111221212221211212222211111112212122121221211212111211122221221122111212211111111111111111111", "positions_angstrom": [[2.232, 6.017, 11.409], [8.195, 8.499, 9.794], [9.84, 2.13, 12.244], [5.884, 2.443, 5.678], [0.801, 1.689, 11.72], [0.564, 1.267, 5.593], [7.168, 1.821, 12.175], [8.22, 1.629, 8.478], [8.568, 6.041, 9.7], [3.542, 5.496, 10.619], [4.979, 0.571, 7.444], [3.121, 4.092, 7.861], [4.92, 7.911, 13.297], [0.174, 9.776, 9.4], [1.131, 8.033, 12.679], [8.508, 2.124, 5.439], [9.545, 9.3, 11.88], [9.2, 8.319, 6.056], [1.356, 8.677, 9.099], [8.0, 7.351, 5.45], [5.732, 0.731, 10.163], [5.835, 0.018, 8.697], [9.639, 8.919, 10.337], [1.862, 1.843, 8.956], [3.276, 1.653, 5.81], [4.271, 7.898, 9.211], [8.509, 1.919, 9.998], [3.082, 5.025, 9.158], [10.091, 5.945, 11.884], [0.889, 6.826, 11.646], [8.282, 4.093, 11.416], [0.445, 7.636, 10.174], [7.012, 6.582, 7.727], [8.526, 5.686, 11.336], [3.934, 6.487, 6.348], [2.868, 8.68, 9.651], [9.583, 1.3, 7.675], [5.411, 6.386, 5.654], [4.66, 1.943, 6.628], [0.157, 7.94, 5.406], [6.974, 6.236, 6.125], [1.164, 0.212, 12.3], [3.211, 2.025, 9.895], [8.449, 2.519, 11.493], [1.915, 0.639, 7.864], [9.534, 1.0, 6.072], [1.792, 3.168, 7.993], [2.84, 7.321, 5.489], [8.152, 7.243, 8.687], [7.395, 0.229, 8.29], [2.162, 9.77, 5.603], [4.149, 7.168, 7.79], [7.429, 4.682, 5.807], [3.195, 5.057, 6.573], [1.643, 8.293, 5.986], [4.531, 1.712, 12.198], [4.536, 6.765, 10.356], [9.048, 9.944, 5.804], [7.467, 2.858, 7.72], [7.546, 6.492, 12.246], [4.102, 4.173, 11.367], [5.884, 0.92, 11.777], [4.41, 3.12, 7.717], [1.981, 0.748, 6.218], [3.489, 2.643, 11.398], [0.719, 1.728, 10.082], [5.447, 8.975, 9.01], [2.035, 2.667, 12.135], [7.337, 3.072, 6.112], [9.196, 7.953, 7.658], [1.437, 8.235, 7.583], [0.346, 9.454, 12.924], [9.501, 8.746, 17.719], [9.41, 0.743, 17.258], [2.221, 0.658, 23.166], [0.469, 7.057, 23.59], [3.958, 4.292, 16.347], [2.225, 9.905, 21.582], [0.285, 5.955, 19.722], [5.722, 9.912, 21.578], [9.22, 0.659, 23.164], [5.722, 7.385, 21.779], [9.026, 10.006, 19.264], [5.721, 0.662, 23.162], [0.926, 7.104, 16.268], [0.282, 4.532, 15.552], [5.721, 2.135, 21.772], [7.739, 2.173, 17.392], [7.473, 8.499, 22.062], [7.472, 4.616, 23.535], [5.721, 5.911, 23.167], [0.473, 3.244, 22.064], [3.973, 4.616, 23.538], [0.238, 0.614, 19.501], [0.411, 7.358, 18.221], [0.564, 2.048, 18.08], [7.118, 8.519, 14.4], [3.668, 6.636, 15.957], [1.718, 9.114, 17.698], [2.449, 1.393, 18.765], [0.472, 4.614, 23.535], [9.222, 7.38, 21.769], [0.542, 8.631, 19.941], [7.475, 7.059, 23.589], [2.315, 6.287, 18.239], [7.472, 3.249, 22.061], [2.222, 7.377, 21.776], [7.44, 8.862, 19.948], [3.97, 8.497, 22.066], [9.144, 4.704, 19.469], [7.472, 9.866, 23.537], [0.47, 9.864, 23.532], [7.479, 3.444, 20.026], [2.222, 2.127, 21.774], [4.862, 1.216, 19.231], [3.918, 8.992, 19.802], [3.97, 7.057, 23.594], [6.018, 4.682, 19.369], [9.223, 2.13, 21.774], [7.452, 0.718, 18.891], [3.947, 3.899, 19.681], [1.996, 4.762, 19.539], [3.971, 3.248, 22.064], [1.976, 5.449, 16.371], [7.56, 5.882, 19.325], [2.095, 10.037, 19.48], [2.221, 5.908, 23.167], [5.721, 4.663, 21.58], [3.971, 1.807, 23.59], [3.973, 9.866, 23.539], [3.993, 2.489, 17.987], [7.471, 1.809, 23.587], [9.219, 9.908, 21.579], [5.933, 5.718, 15.331], [5.745, 10.012, 19.421], [9.223, 4.657, 21.578], [0.472, 1.806, 23.593], [0.573, 3.394, 19.972], [0.247, 9.942, 16.382], [6.023, 3.226, 17.87], [9.221, 5.91, 23.161], [9.608, 5.565, 17.492], [0.473, 8.494, 22.061], [2.224, 4.656, 21.583], [6.787, 0.871, 16.041], [9.357, 4.981, 16.009], [5.273, 5.926, 17.775], [3.477, 7.877, 17.546], [9.304, 3.061, 18.288], [5.448, 0.155, 16.207], [1.902, 3.73, 17.735], [8.456, 7.29, 13.715], [5.825, 8.982, 13.771], [8.793, 6.115, 15.185], [8.408, 3.763, 16.057], [5.479, 9.59, 17.325], [7.272, 7.037, 15.879], [6.069, 10.027, 12.587], [6.025, 6.315, 13.431], [10.413, 9.598, 14.432], [4.811, 5.618, 16.326], [5.059, 9.917, 14.858], [1.232, 1.091, 16.423], [4.338, 1.173, 16.43]]}, "structure_after_r2SCAN": {"cell_angstrom": [10.5, 10.5, 29.0], "elements": "O O O O Si O O Si O Si O Si O O O O O Si Si O O Si Si Si O Si O O O Si O O O Si Si O O O Si O Si O O Si O Si O O Si O O O O O Si O O O O O O Si O Si Si O O O Si O O Si O O Hf O O O O O Hf O Hf Hf O O O Hf Hf O Hf Hf O O Hf Hf O O O O O O O O O Hf O O Hf Hf O O O O O O O Hf O O O Hf Hf Hf O Hf Hf O O O Hf O O O Hf O O O Hf O Hf O Hf O O P O Li O P O Li P O O O Li O Li O P O O O", "tags": "11101010110011101010101001111111010100000111000000000001100111001111000111221212221211212222211111112212122121221211212111211122221221122111212211111111111111111111", "positions_angstrom": [[2.176, 6.05, 11.375], [8.157, 8.513, 9.748], [9.81, 2.176, 12.218], [5.884, 2.443, 5.678], [0.765, 1.738, 11.693], [0.564, 1.267, 5.593], [7.124, 1.877, 12.132], [8.22, 1.629, 8.478], [8.608, 6.039, 9.658], [3.494, 5.521, 10.609], [4.979, 0.571, 7.444], [3.121, 4.092, 7.861], [4.684, 8.035, 13.034], [0.163, 9.798, 9.333], [1.085, 8.108, 12.609], [8.508, 2.124, 5.439], [9.498, 9.364, 11.77], [9.2, 8.319, 6.056], [1.352, 8.697, 9.089], [8.0, 7.351, 5.45], [5.706, 0.81, 10.105], [5.835, 0.018, 8.697], [9.61, 8.948, 10.253], [1.862, 1.843, 8.956], [3.276, 1.653, 5.81], [4.261, 7.908, 9.214], [8.499, 1.958, 9.987], [3.053, 5.037, 9.144], [10.043, 5.995, 11.86], [0.839, 6.868, 11.626], [8.242, 4.144, 11.402], [0.418, 7.662, 10.128], [7.012, 6.582, 7.727], [8.489, 5.733, 11.307], [3.934, 6.487, 6.348], [2.862, 8.706, 9.632], [9.583, 1.3, 7.675], [5.411, 6.386, 5.654], [4.66, 1.943, 6.628], [0.157, 7.94, 5.406], [6.974, 6.236, 6.125], [1.153, 0.245, 12.199], [3.193, 2.041, 9.898], [8.416, 2.572, 11.484], [1.915, 0.639, 7.864], [9.534, 1.0, 6.072], [1.792, 3.168, 7.993], [2.84, 7.321, 5.489], [8.152, 7.243, 8.687], [7.395, 0.229, 8.29], [2.162, 9.77, 5.603], [4.149, 7.168, 7.79], [7.429, 4.682, 5.807], [3.195, 5.057, 6.573], [1.643, 8.293, 5.986], [4.496, 1.755, 12.176], [4.512, 6.765, 10.34], [9.048, 9.944, 5.804], [7.467, 2.858, 7.72], [7.461, 6.614, 12.078], [4.059, 4.207, 11.354], [5.845, 0.983, 11.727], [4.41, 3.12, 7.717], [1.981, 0.748, 6.218], [3.447, 2.682, 11.402], [0.694, 1.763, 10.05], [5.442, 8.98, 9.006], [1.987, 2.724, 12.111], [7.337, 3.072, 6.112], [9.196, 7.953, 7.658], [1.437, 8.235, 7.583], [0.284, 9.522, 12.822], [9.194, 8.989, 17.433], [9.066, 0.985, 16.985], [1.88, 0.957, 22.85], [0.128, 7.355, 23.274], [3.596, 4.456, 16.023], [1.884, 10.203, 21.266], [-0.049, 6.228, 19.411], [5.381, 10.211, 21.262], [8.879, 0.958, 22.848], [5.381, 7.684, 21.463], [8.702, 10.253, 18.977], [5.38, 0.96, 22.847], [0.616, 7.363, 15.962], [-0.013, 4.787, 15.103], [5.38, 2.434, 21.457], [7.401, 2.383, 17.114], [7.132, 8.797, 21.746], [7.131, 4.915, 23.219], [5.38, 6.21, 22.851], [0.132, 3.543, 21.748], [3.632, 4.914, 23.223], [-0.085, 0.873, 19.189], [0.12, 7.62, 17.928], [0.21, 2.322, 17.79], [6.784, 8.578, 14.343], [3.326, 6.791, 15.557], [1.43, 9.377, 17.405], [2.102, 1.673, 18.451], [0.131, 4.913, 23.219], [8.881, 7.679, 21.453], [0.218, 8.915, 19.626], [7.134, 7.357, 23.273], [2.013, 6.552, 17.93], [7.131, 3.547, 21.745], [1.881, 7.676, 21.46], [7.112, 9.118, 19.632], [3.629, 8.795, 21.75], [8.807, 4.97, 19.145], [7.131, 10.165, 23.221], [0.129, 10.163, 23.217], [7.133, 3.735, 19.709], [1.881, 2.426, 21.458], [4.519, 1.449, 18.877], [3.584, 9.251, 19.506], [3.628, 7.356, 23.278], [5.677, 4.933, 19.032], [8.882, 2.429, 21.459], [7.11, 0.971, 18.61], [3.609, 4.152, 19.336], [1.662, 5.034, 19.225], [3.63, 3.546, 21.748], [1.616, 5.679, 16.057], [7.226, 6.118, 18.841], [1.782, 10.32, 19.186], [1.88, 6.206, 22.852], [5.38, 4.962, 21.264], [3.63, 2.106, 23.274], [3.632, 10.164, 23.223], [3.649, 2.732, 17.655], [7.13, 2.108, 23.272], [8.878, 10.207, 21.263], [5.588, 5.811, 14.992], [5.411, 10.263, 19.13], [8.882, 4.956, 21.262], [0.13, 2.104, 23.277], [0.23, 3.673, 19.652], [-0.042, 10.201, 16.16], [5.689, 3.457, 17.544], [8.88, 6.209, 22.846], [9.405, 5.71, 17.146], [0.132, 8.792, 21.745], [1.883, 4.955, 21.267], [6.437, 1.067, 15.74], [9.08, 5.162, 15.673], [4.906, 6.139, 17.399], [3.148, 8.089, 17.218], [8.929, 3.297, 18.011], [5.1, 0.361, 15.919], [1.523, 4.01, 17.418], [8.203, 7.54, 13.594], [5.562, 9.072, 13.619], [8.442, 6.304, 14.919], [8.166, 3.926, 15.711], [5.118, 9.802, 17.036], [6.911, 7.081, 15.739], [6.01, 10.06, 12.442], [5.869, 6.459, 13.212], [10.189, 9.739, 14.24], [4.449, 5.771, 15.968], [4.735, 10.071, 14.571], [0.873, 1.383, 16.114], [3.98, 1.372, 16.094]]}, "run_times": ["melt and quench of 2 cells with the learned potential PET-MAD, 64 runs (164 atoms): 2,331 to 5,961 s each on 4 vCPUs (AMD EPYC, Intel Xeon).", "r²SCAN relaxation, 128 runs (164 atoms): 110 to 1,378 s each on 16 vCPUs (AMD EPYC, Intel Xeon).", "HSE06 single point, 4 runs (164 atoms): 411 to 694 s each on 16 vCPUs (AMD EPYC, Intel Xeon)."]}